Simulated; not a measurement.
{"formula": "YAg3F6", "space_group": "R-3c", "property": "band gap", "method": {"name": "HSE06, without phonons or spin–orbit coupling, but for the values that name the coupling", "program": "dft", "known_error": "In our tests on 80 compounds of Cu or Ag, HSE06 missed the measured gap by 0.35 eV on average, and was usually too narrow."}, "notes": ["HSE06's band edges were sought on its k-mesh, at points where the ground state's bands lie at or near their edges, and where its own levels pointed to a narrower gap. So a place that symmetry doesn't fix is usually taken from those bands, and is only rough.", "Coordinates of k are in the reciprocal axes of the conventional cell."], "caution": "The crystal's structure or ground state is in some doubt; see the notes after the results.", "values": {"band_gap_eV": 3.48, "gap_type": "indirect", "valence_top_at": "near k = (0.08, 0.92, 0.39)", "conduction_bottom_at": "Γ", "least_direct_gap_eV": 3.63, "least_direct_gap_at": "Γ", "band_gap_with_spin_orbit_eV": 3.43}, "structure": {"cell": {"a": 10.989, "c": 9.246}, "sites": [["Ag", "18e", 0.3159, 0, 0.25], ["Y", "6b", 0, 0, 0], ["F", "36f", 0.1039, 0.1968, 0.381]], "relaxed_in": "r²SCAN", "starting_structure": "a calculated one from the Alexandria database"}, "ground_state": {"method": "r²SCAN", "program": "dft", "energy_above_hull_meV_per_atom": 113, "band_gap_eV": 2.13, "magnetic_order": "none"}, "notes_on_the_results": {"notes": ["The gap with spin–orbit coupling is HSE06's, less the 0.05 eV that the coupling takes from the gap in r²SCAN on this structure.", "The remaining notes are on the crystal's structure and ground state.", "The crystal's relaxation moved far from the starting structure."]}, "run_times": {"this_property": ["HSE06 single point with band energies (20 atoms, 54 k-points, bands at 3 k-points): 62 s on 16 vCPUs (AMD EPYC).", "r²SCAN+SOC single point with band energies (20 atoms, 54 k-points, with a search for the band edges over many further k-points): 18 s on 16 vCPUs (AMD EPYC).", "Together these used 21 vCPU-minutes.", "Of these, the runs added for a study of the band edges with spin–orbit coupling (methods run: r²SCAN+SOC) used 4.8 vCPU-minutes.", "A calculation may also rest on runs that weren't added for it."]}}